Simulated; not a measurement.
{"formula": "CsNaTeCl6", "space_group": "P312", "property": "band gap", "method": {"name": "HSE06, without phonons or spin–orbit coupling, but for the values that name the coupling", "program": "dft", "known_error": "In our tests on 150 semiconductors to which it gave 1 to 4 eV, HSE06 missed the measured gap by 0.3 eV on average, and was up to about 1 eV too narrow in ionic ones."}, "notes": ["HSE06's band edges were sought on its k-mesh, at points where the ground state's bands lie at or near their edges, and where its own levels pointed to a narrower gap. So a place that symmetry doesn't fix is usually taken from those bands, and is only rough.", "The change that spin–orbit coupling makes to the gap is from HSE06 made self-consistent with it.", "In our tests on 16 gaps under 4 eV, HSE06 with the coupling was 0.2 eV narrower than measured on average, and it can be 1 eV narrower in an ionic crystal.", "Coordinates of k are in the reciprocal axes of the conventional cell."], "values": {"band_gap_eV": 3.92, "gap_type": "indirect", "valence_top_at": "A", "conduction_bottom_at": "near k = (0.33, 0.33, 0.31)", "least_direct_gap_eV": 3.99, "least_direct_gap_at": "near k = (0.33, 0.33, 0.31)", "band_gap_with_spin_orbit_eV": 3.55, "least_direct_gap_with_spin_orbit_eV": 3.61}, "structure": {"cell": {"a": 6.929, "c": 7.557}, "sites": [["Cs", "1a", 0, 0, 0], ["Na", "1d", "1/3", "2/3", 0.5], ["Te", "1f", "2/3", "1/3", 0.5], ["Cl", "6l", 0.379, 0.0225, 0.697]], "relaxed_in": "r²SCAN+rVV10", "starting_structure": "a calculated one from the Alexandria database"}, "ground_state": {"method": "r²SCAN+rVV10", "program": "dft", "energy_above_hull_meV_per_atom": 59, "band_gap_eV": 3.38, "band_gap_with_spin_orbit_eV": 3.02, "magnetic_order": "none"}, "run_times": {"this_property": ["HSE06 single point with band energies, 2 runs (9 atoms, 3×3×3 k-mesh): 10 s (bands at 2 k-points) and 29 s (bands at 5 k-points) on 16 vCPUs.", "HSE06+SOC single point with band energies (9 atoms, 3×3×3 k-mesh, bands at 2 k-points): 6.4 min on 16 vCPUs (Intel Xeon).", "Together these used 1.9 vCPU-hours."]}}